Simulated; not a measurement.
{"formula": "Li7PtO6", "space_group": "R3", "property": "relaxed structure and formation energy", "method": {"name": "r²SCAN", "program": "our DFT code", "known_error": "On oxides and halides in our tests, it missed measured formation enthalpies by 0.07 eV per atom and volumes by 1% on average. Its competing phases and elements may have used any of our builds. Put on one zero, their energies agreed within 0.13 meV per atom in nine of ten, but about one magnetic run in fifty ended in another state."}, "notes": ["A learned potential took the relaxation's first steps, and DFT finished it. No distortion of lower symmetry was looked for, except any that an order of spins or orbitals brings, so the crystal may be unstable against one.", "The values with spin–orbit coupling rest on a further run, with no atom moved and the spins started along c. All the others leave it out. In our tests on six compounds, our DFT code and VASP differed by 0.01 eV per atom on average in the coupling's effect on the formation energy.", "The hull is built from a list of measured and predicted phases of these elements, in the same method. Most of those were relaxed by a learned potential and then loosely by DFT, which in a few left the potential's cell as it was.", "In our tests the cohesive energies of 22 transition metals missed by 0.4 eV per atom on average, and a compound carries its elements' errors in proportion.", "The states at the Fermi level are averaged over about 0.1 eV.", "A label such as Li1 counts that element's sites, in the structure's order.", "The formation energy is relative to bcc Li, fcc Pt and O₂ molecules.", "Our list of phases has no other structure of this formula, so none was compared.", "Without a U, r²SCAN can turn an insulating oxide or halide with moments into a metal.", "The magnetic orders were compared without spin–orbit coupling, which is strong on Pt, and can change which is lowest.", "r²SCAN can give a metal moments that are too large, or that the real one lacks, and can choose the wrong order."], "caution": "Some of these results are doubtful; see the notes after them.", "values": {"formation_energy_eV_per_atom": -1.686, "energy_above_hull_meV_per_atom": 29, "cohesive_energy_eV_per_atom": 4.1, "band_gap_eV": 0.0, "states_at_fermi_level_per_eV_per_atom": 0.34, "unenhanced_sommerfeld_coefficient_mJ_per_K2_per_mol_of_atoms": 0.81, "density_g_per_cm3": 4.51, "volume_Å3_per_atom": 8.93, "magnetic_order": "ferromagnetic", "kind_of_order_is_decided_in_this_method": true, "net_moment_μB_per_formula_unit": 1.0, "formation_energy_with_spin_orbit_eV_per_atom": -1.7, "band_gap_with_spin_orbit_eV": 0.0, "states_at_fermi_level_with_spin_orbit_per_eV_per_atom": 0.47, "dimensions_of_bonding": 3, "is_polar": true, "nearest_neighbours_Å": {"Li–O": 1.85, "Pt–O": 1.99}, "neighbours": {"Li1": "6 O (3 at 2.06 and 3 at 2.36 Å) [LiO₆ octahedron, uneven bonds, angles 76 to 99°]", "Li2": "4 O at 1.91 to 2.00 Å [LiO₄, with angles of 97 to 140°]", "Li3": "5 O (4 at 1.85 to 2.02 and 1 at 2.75 Å), 4 Li at 2.41 to 2.54 Å and 1 Pt at 2.62 Å", "Pt": "6 O (3 at 1.99 and 3 at 2.03 Å) [PtO₆ octahedron, angles 86 to 94°]", "O1": "5 Li (4 at 1.85 to 2.00 and 1 at 2.36 Å) and 1 Pt at 1.99 Å", "O2": "6 Li (5 at 1.91 to 2.06 and 1 at 2.75 Å) and 1 Pt at 2.03 Å"}, "shortest_distances_of_other_pairs_Å": {"Li–Pt": 2.58}, "lowest_mixture_of_other_formulas": [{"formula": "Li8PtO6", "space_group": "R-3", "share_of_atoms": 0.714, "formation_energy_eV_per_atom": -1.796, "structure_is_from": "the Materials Project"}, {"formula": "Li2O2", "space_group": "P6_3/mmc", "share_of_atoms": 0.143, "formation_energy_eV_per_atom": -1.528, "structure_is_from": "the Materials Project"}, {"formula": "Li2PtO3", "space_group": "C2", "share_of_atoms": 0.143, "formation_energy_eV_per_atom": -1.495, "structure_is_from": "the Materials Project"}], "energy_above_that_mixture_meV_per_atom": 29}, "structure": {"cell": {"a": 5.532, "c": 14.153}, "sites": [["Li", "3a", 0, 0, 0], ["Li", "9b", 0.0102, 0.2838, 0.5689], ["Li", "9b", 0.0112, 0.6246, 0.4556], ["Pt", "3a", 0, 0, 0.3456], ["O", "9b", 0.0442, 0.3721, 0.0946], ["O", "9b", 0.0504, 0.7008, 0.9311]], "relaxed_in": "r²SCAN", "before_relaxation": {"source": "a calculated one from the Open Quantum Materials Database", "space_group": "R3", "cell": {"a": 5.52, "c": 14.248}, "sites": [["Li", "3a", 0, 0, 0], ["Li", "9b", 0.0108, 0.2835, 0.5672], ["Li", "9b", 0.0107, 0.6256, 0.4547], ["Pt", "3a", 0, 0, 0.3438], ["O", "9b", 0.0418, 0.3692, 0.093], ["O", "9b", 0.0483, 0.7018, 0.9292]]}}, "notes_on_the_results": {"notes": ["Through its 6 O, Li1 shares faces with 3 Li, edges with 3 Li and 3 Pt, and corners with 12 Li (Li–O–Li 115 to 152°). Through its 4 O, Li2 shares edges with 4 Li and 1 Pt, and corners with 11 Li (Li–O–Li 89 to 152°) and 2 Pt. Through its 5 O, Li3 shares faces with 1 Li and 1 Pt, edges with 3 Li, and corners with 13 Li (Li–O–Li 92 to 168°) and 2 Pt. Through its 6 O, Pt shares faces with 3 Li, edges with 6 Li, and corners with 12 Li.", "The relaxed crystal is itself among the listed phases, one from OQMD.", "The Pt ions lie on a symmetry axis and, by a rough count from the net moment, may have their d level partly filled. Uniform strains that split it led to no clearly lower state, but no run started from a Jahn–Teller distortion that alternates from ion to ion. So r²SCAN could have missed a gap that needs such a distortion, or an order of the orbitals or charges.", "Its Fermi level lies about 0.3 eV below a gap of about 2.5 eV, with 1 hole between them for every 14 atoms.", "Spin–orbit coupling takes its largest spin moment from 0.31 to 0.15 μB."]}, "run_times": {"relaxation_and_ground_state": ["The learned potential PET-MAD, first guess at the structure, which DFT may not use (14 atoms): 11 s on 4 vCPUs (AMD EPYC).", "Our DFT code, r²SCAN single point, 3 runs (14 atoms): from 6 s (4×4×4 k-mesh, spin-polarised) to 15 s (162 k-points, spin-polarised, light settings) on 4 vCPUs, summing to 36 s.", "Our DFT code, r²SCAN single point, 14 runs (spin-polarised): from 6 s (14 atoms, 7×7×7 k-mesh, light settings) to 7.1 min (56 atoms, 256 k-points) on 16 vCPUs, summing to 14 min.", "Our DFT code, r²SCAN relaxation, 3 runs (spin-polarised): from 24 s (14 atoms, 7×7×7 k-mesh, 6 steps) to 13 min (56 atoms, 256 k-points, 5 steps) on 16 vCPUs (Intel Xeon), summing to 15 min.", "Our DFT code, r²SCAN single point with band energies, 2 runs (14 atoms, 1,024 k-points, spin-polarised): 31 s (bands at 294 k-points) and 51 s (bands at 7 k-points) on 16 vCPUs (Intel Xeon).", "Our DFT code, r²SCAN single point with density of states (14 atoms, 196 k-points, 1,568-point k-mesh for the density of states, spin-polarised): 25 s on 16 vCPUs (Intel Xeon).", "Our DFT code, r²SCAN+SOC single point with density of states (14 atoms, 196 k-points, 1,568-point k-mesh for the density of states): 81 s on 16 vCPUs (Intel Xeon).", "Together these used 8.5 vCPU-hours."]}}